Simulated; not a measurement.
{"formula": "Zr3RuGa3Ge2", "space_group": "P-62m", "property": "relaxed structure and formation energy", "method": {"name": "r²SCAN", "program": "dft", "known_error": "On alloys and other crystals with few anions or none in our tests, it missed measured formation enthalpies by 0.05 eV per atom and volumes by 1.5% on average. Its competing phases and elements may have used any of our builds. Put on one zero, their energies agreed within 0.13 meV per atom in nine of ten, but about one magnetic run in fifty ended in another state."}, "notes": ["A learned potential took the relaxation's first steps, and DFT finished it. No distortion of lower symmetry was looked for, except any that an order of spins or orbitals brings, so the crystal may be unstable against one.", "The hull is built from a list of measured and predicted phases of these elements, in the same method. Most of those were relaxed by a learned potential and then loosely by DFT, which in a few left the potential's cell as it was.", "In our tests the cohesive energies of 22 transition metals missed by 0.4 eV per atom on average, and a compound carries its elements' errors in proportion.", "The states at the Fermi level are averaged over about 0.1 eV.", "Our list of phases has no other structure of this formula, so none was compared."], "values": {"formation_energy_eV_per_atom": -0.636, "energy_above_hull_meV_per_atom": 86, "cohesive_energy_eV_per_atom": 5.04, "band_gap_eV": 0.0, "states_at_fermi_level_per_eV_per_atom": 0.59, "unenhanced_sommerfeld_coefficient_mJ_per_K2_per_mol_of_atoms": 1.39, "density_g_per_cm3": 7.77, "volume_Å3_per_atom": 17.32, "magnetic_order": "none", "dimensions_of_bonding": 3, "is_polar": false, "nearest_neighbours_Å": {"Ru–Ga": 2.57, "Ga–Ge": 2.61, "Zr–Ru": 2.75}, "neighbours": {"Zr": "1 Ru at 2.75 Å, 4 Ge at 2.85 Å, 6 Ga (2 at 3.09 and 4 at 3.13 Å) and 4 Zr at 3.49 Å", "Ru": "6 Ga at 2.57 Å and 3 Zr at 2.75 Å", "Ga": "2 Ru at 2.57 Å, 2 Ge at 2.61 Å, 2 Ga at 2.76 Å and 6 Zr (2 at 3.09 and 4 at 3.13 Å)", "Ge": "3 Ga at 2.61 Å and 6 Zr at 2.85 Å"}, "shortest_distances_of_other_pairs_Å": {"Ge–Ge": 3.86}, "lowest_mixture_of_other_formulas": [{"formula": "RuGa3", "space_group": "P4_2/mnm", "share_of_atoms": 0.296, "formation_energy_eV_per_atom": -0.398, "structure_is_from": "the Materials Project"}, {"formula": "Zr2GaGe", "space_group": "P2_1/m", "share_of_atoms": 0.296, "formation_energy_eV_per_atom": -0.855, "structure_is_from": "Alexandria"}, {"formula": "Zr4GaGe3", "space_group": "Pm", "share_of_atoms": 0.296, "formation_energy_eV_per_atom": -0.865, "structure_is_by_analogy": true}, {"formula": "ZrRuGe", "space_group": "Ima2", "share_of_atoms": 0.111, "formation_energy_eV_per_atom": -0.854, "structure_is_from": "the Materials Project"}], "energy_above_that_mixture_meV_per_atom": 86}, "structure": {"cell": {"a": 6.683, "c": 4.029}, "sites": [["Zr", "3f", 0.4122, 0, 0], ["Ru", "1a", 0, 0, 0], ["Ga", "3g", 0.762, 0, 0.5], ["Ge", "2d", "1/3", "2/3", 0.5]], "relaxed_in": "r²SCAN", "before_relaxation": {"source": "a calculated one from the Alexandria database", "space_group": "P-62m", "cell": {"a": 6.745, "c": 4.037}, "sites": [["Zr", "3f", 0.414, 0, 0], ["Ru", "1a", 0, 0, 0], ["Ga", "3g", 0.7612, 0, 0.5], ["Ge", "2d", "1/3", "2/3", 0.5]]}}, "notes_on_the_results": {"notes": ["The formation energy is relative to ω-Zr (lower in r²SCAN than its usual form), hcp Ru, α-Ga and diamond Ge.", "Weak moments appear on a coarse mesh of k-points, but the finest leaves only a net 0.12 μB in its cell of 9 atoms, which counts as a trace."]}, "run_times": {"relaxation_and_ground_state": ["The learned potential PET-MAD, first guess at the structure, which DFT may not use (9 atoms): 12 s on 4 vCPUs (AMD EPYC).", "r²SCAN single point, 11 runs: from 11 s (9 atoms, 243 k-points, light settings) to 1.8 min (18 atoms, 135 k-points, spin-polarised, light settings) on 4 vCPUs (Intel Xeon), summing to 6.3 min.", "r²SCAN single point, 3 runs (18 atoms, spin-polarised, light settings): from 23 s to 66 s (both of those: 180 k-points) on 16 vCPUs, summing to 2.5 min.", "r²SCAN relaxation, 4 runs (9 atoms, 5 steps): from 11 s (768 k-points) to 45 s (768 k-points, spin-polarised) on 16 vCPUs, summing to 2.0 min.", "r²SCAN single point with band energies (9 atoms, 360 k-points, bands at 134 k-points): 35 s on 4 vCPUs (Intel Xeon).", "Together these used 1.7 vCPU-hours."]}}